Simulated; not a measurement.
{"formula": "Gd2Zr2O7", "space_group": "Fd-3m", "property": "magnetic ordering temperature, exchange couplings and magnons", "method": {"name": "r²SCAN fit to collinear orders' energies, with a classical Monte Carlo", "program": "The DFT code and UppASD 6.0.2", "known_error": "Our tests had too few crystals with such spins to give its error."}, "notes": ["These values belong to the calculated collinear order, which may well not be the real one, and another order would have others.", "The couplings are from the energies of collinear orders, with the relaxed crystal held. 10 runs were made, in cells of up to 44 atoms. The k-meshes have 25 to 27 points.", "The model leaves out anisotropy, which can hold a collinear order against a small gain.", "The Curie–Weiss temperature is much rougher than an ordering temperature, and can have the wrong sign where couplings compete.", "A coupling's neighbours are the number of such pairs that an atom of its first site has, on average.", "With the same couplings, quantum spins S would have mean-field and Curie–Weiss temperatures (S + 1)/S times as large as these classical ones.", "The model leaves out the spins' dipolar energy, which matters where they order at a few kelvin.", "The remaining notes are on the crystal's structure and ground state.", "The gap in r²SCAN is typically 20 to 30% too narrow, by our tests.", "r²SCAN can choose the wrong magnetic order, or give one to a crystal that really has none."], "caution": "Some of these results are doubtful; see the notes after them.", "structure": {"origin_choice": 2, "cell": {"a": 10.572}, "sites": [["Gd", "16c", 0, 0, 0], ["Zr", "16d", 0.5, 0.5, 0.5], ["O", "8a", 0.125, 0.125, 0.125], ["O", "48f", 0.4121, 0.125, 0.125]], "relaxed_in": "r²SCAN", "starting_structure": "a calculated one from the Materials Project"}, "values": {"neel_temperature_K": null, "mean_field_temperature_K": null, "curie_weiss_temperature_K": -13, "model_keeps_the_order": false, "magnon_bandwidth_meV": null, "mean_spins_with_what_they_induce_μB": {"Gd": 7.0}, "chief_couplings": [{"pair": "Gd–Gd", "distance_Å": 3.74, "neighbours": 6, "spins": "67% opposed", "J_meV": -0.54}, {"pair": "Gd–Gd", "distance_Å": 6.47, "neighbours": 12, "spins": "67% opposed", "J_meV": 0.0}, {"pair": "Gd–Gd", "distance_Å": 7.48, "neighbours": 6, "spins": "parallel", "J_meV": -0.01}]}, "measured": ["The measured Weiss temperature is −7.7 K (quoted by Nallamuthu et al., arXiv:2402.14413, 2024).", "A measured Weiss temperature is the intercept of a fit, and depends on the range that is fitted and on the crystal field as well as on the exchange.", "Measured: Curie-Weiss temperature -7.7 K."], "ground_state": {"method": "r²SCAN", "program": "dft", "energy_above_hull_meV_per_atom": 19, "magnetic_order": "antiferromagnetic"}, "notes_on_the_results": {"notes": ["They are fitted to E = −Σ J e·e over pairs of unit vectors, so a positive J favours parallel spins. There are 4 couplings, out to 7.5 Å, which take in those of longer bonds. Of the couplings, 1 is too small to tell from none, and taken as none. The fit misses the energies by 0.00 meV per spin, where those energies span 2.2 meV per spin. One of the orders lies 0.06 meV per spin below the calculated order.", "All of one atom's couplings add up to: Gd +0.99 meV. In such a sum each counts as positive where it favours this order. In the model, parallel spins lie 2.1 meV per spin above this order, with the structure held.", "Cooled in UppASD, the model ends in a spiral or canted state, 0.07 meV per spin below this order. That gain is 11.6% of the cooled state's energy. In that state the Gd–Gd pairs at 3.74 Å that are opposed in this order have a mean cosine of −0.50, and the Gd–Gd pairs at 3.74 Å that are parallel in this order have a mean cosine of 0.00.", "In a classical Monte Carlo (UppASD) the cooled state orders at 0.18 K, against 4.4 K in mean field. Since that state isn't the collinear order that was calculated, neither of its temperatures is given as a value. Many other orders have almost the same energy, and the order in which the simulated sample began may only be frozen in, so the Monte Carlo's figure is an upper bound.", "The remaining notes are on the crystal's structure and ground state.", "Learned potentials relaxed some other structures of this formula and put them higher, and DFT didn't calculate them, so one may still be lower."]}, "run_times": {"this_property": ["r²SCAN single point, 3 runs (22 atoms, 3×3×3 k-mesh, spin-polarised): 17 to 32 s each on 4 vCPUs (AMD EPYC), summing to 73 s.", "r²SCAN single point, 7 runs (44 atoms, spin-polarised): from 21 s (3×3×3 k-mesh) to 51 s (25 k-points) on 16 vCPUs (AMD EPYC), summing to 4.1 min.", "UppASD, classical Heisenberg Monte Carlo temperature scan with the model's ground state (4 spins and 48 couplings per cell, supercells of some thousands of spins): 21 s on 16 vCPUs (Intel Xeon).", "Together these used 76 vCPU-minutes."]}}